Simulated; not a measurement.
{"formula": "Ag2SnTeS2", "space_group": "Imm2", "property": "vacancy", "of": {"defect": "Sn vacancy", "charge": 0}, "method": {"name": "r²SCAN+rVV10 supercell, relaxed in a fixed cell", "program": "dft", "known_error": "In 25 pure metals the vacancy's energy was 0.3 eV from the measured one on average and up to 1.1 eV off, and five vacancies other than O's in compounds with a gap were 0.2 to 1.1 eV too low; no alloy or metallic compound was checked, and of magnetic compounds only two oxides, whose O vacancies were 0.3 and 0.9 eV too high."}, "notes": ["It is in a supercell of 72 atoms that repeats every 12.1 Å.", "In the compound the chemical potential of Sn is at most its element's, and wherever it is lower, the vacancy costs less by as much.", "Only the neutral defect was calculated, though in a crystal with a gap a charged one may cost less.", "The values leave out spin–orbit coupling.", "The remaining notes are on the crystal's structure and ground state.", "r²SCAN+rVV10 puts Cu's and Ag's filled d levels too high, so such a compound's gap is typically 0.6 to 1.1 eV too narrow, and can close."], "caution": "Some of these results are doubtful; see the notes after them.", "structure": {"cell": {"a": 4.295, "b": 12.346, "c": 6.053}, "sites": [["Ag", "4d", 0, 0.3155, 0], ["Sn", "2a", 0, 0, 0.0825], ["Te", "2b", 0, 0.5, 0.284], ["S", "4d", 0, 0.1661, 0.286]], "relaxed_in": "r²SCAN+rVV10", "starting_structure": "a calculated one, made by putting other elements into a structure from the Materials Project or the Crystallography Open Database and relaxing it with the learned potential PET-OMat"}, "values": {"formation_energy_with_its_atom_put_in_its_element_eV": 2.43, "element_as": "grey Sn (space group Fd-3m)", "change_of_net_moment_muB": 0.0}, "ground_state": {"method": "r²SCAN+rVV10", "program": "dft", "energy_above_hull_meV_per_atom": 67, "magnetic_order": "none"}, "notes_on_the_results": {"notes": ["With no atom moved, it would take 4.62 eV in a run without spin, and perhaps far less with spin.", "Relaxing moves the nearest atoms: 2 S by 0.19 Å inwards; 2 Te by between 2.10 Å inwards and 0.05 Å outwards. The distances that shorten by 0.4 Å or more, to under 3.6 Å, are 2 S–Te from 4.25 to 2.39 Å and 1 Te–Te from 4.30 to 3.22 Å.", "The crystal's gap in r²SCAN+rVV10 is 0.34 eV, and the vacancy leaves no level deep in it, and no free electrons or holes.", "A learned potential (PET-OMat) gave DFT its first guess. It also pushed the atoms around this vacancy to look for other minima, and the lowest that it reached in that way led DFT to a higher form. Seven further starting structures for DFT had a new bond or two between the vacancy's anions, or one anion moved into the empty site. One of the second kind gave the lowest form. Also relaxed: the same site from a starting structure with an anion in the empty site, 0.26 eV higher (its largest move is S's 2.28 Å and its shortest new contact is S–S at 2.08 Å); the same site from a starting structure with bonded anions, 0.31 eV higher (its largest move is S's 1.08 Å and its shortest new contact is S–Te at 2.43 Å); the same site from a pushed guess, 0.39 eV higher (its largest move is S's 1.10 Å and its shortest new contact is S–Te at 2.43 Å); the same site from a starting structure with bonded anions, 1.00 eV higher; the same site from its first guess, 1.20 eV higher."]}, "run_times": {"this_property": ["The learned potential PET-OMat, relaxations of a supercell with a vacancy (71 atoms, 1 defect position): 33 s on 16 vCPUs (Intel Xeon).", "r²SCAN+rVV10 relaxation in a fixed cell, 16 runs (8 k-points): from 49 s (71 atoms, 6 steps) to 7.7 min (71 atoms, 16 steps) on 16 vCPUs (Intel Xeon), summing to 41 min.", "r²SCAN+rVV10 single point, 28 runs (71 atoms): from 52 s (8 k-points) to 3.2 min (8 k-points, spin-polarised) on 16 vCPUs (Intel Xeon), summing to 55 min.", "r²SCAN+rVV10 single point, 2 runs (6 atoms): 7 s (96 k-points) and 14 s (324 k-points) on 4 vCPUs (Intel Xeon).", "Together these used 26 vCPU-hours.", "Its runs, timed or not, include those on the perfect crystal, but not any shared ones behind its element's energy."]}}